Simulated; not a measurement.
{"formula": "RbTa(PO4)2", "space_group": "C2/m", "property": "lattice thermal conductivity", "of": {"temperature_K": 300}, "method": {"name": "harmonic phonons by finite displacements in r²SCAN", "program": "Our DFT code for the forces and phonopy 4.13 for the interpolation, with our own scripts for the force constants and sums", "known_error": "In our tests of r²SCAN, 11 of 136 crystals with a measured structure had an imaginary mode, and in 7 crystals whose lowest mode was at 20i to 73i cm⁻¹, VASP's lay within 9 cm⁻¹ of it."}, "notes": ["Wavevectors q are in the reciprocal axes of the conventional cell.", "The values leave out spin–orbit coupling.", "The remaining notes are on the crystal's structure and ground state.", "In a wide-gap oxide of Ti, V, Nb, Ta, Mo or W, the gap in r²SCAN is typically 0 to 15% below the measured edge of absorption, by our tests."], "values": {"conductivity_W_per_m_K": null}, "structure": {"cell": {"a": 8.641, "b": 5.24, "c": 8.418, "beta": 93.38}, "sites": [["Rb", "2a", 0, 0, 0], ["Ta", "2c", 0, 0, 0.5], ["P", "4i", 0.3578, 0, 0.7027], ["O", "4i", 0.2149, 0, 0.5807], ["O", "4i", 0.3182, 0, 0.8708], ["O", "8j", 0.0446, 0.2632, 0.3416]], "relaxed_in": "r²SCAN", "starting_structure": "a calculated one from the Materials Project"}, "ground_state": {"method": "r²SCAN", "program": "our DFT code", "energy_above_hull_meV_per_atom": 0, "magnetic_order": "none"}, "notes_on_the_results": {"notes": ["No conductivity was calculated, since the Boltzmann equation needs every phonon to be real.", "There are imaginary modes at 2 of the 6 wavevectors that were calculated. The lowest calculated mode is 30i cm⁻¹ at the zone-boundary point q = (1, 0, 0). It has 98% of its kinetic energy on O. O moves furthest. So the crystal would distort at 0 K, unless zero-point motion prevents it. Heat can make such a structure stable, which harmonic phonons can't show. The interpolation between the waves goes down to 47i cm⁻¹, which may be its own error."]}, "run_times": {"this_property": ["Our DFT code, r²SCAN single point, 101 runs: from 9 s (12 atoms, 64 k-points) to 29 s (24 atoms, 32 k-points) on 4 vCPUs (AMD EPYC), summing to 34 min.", "Our DFT code, r²SCAN DFPT permittivity and Born charges with their ground state (12 atoms, 48 k-points, further k-points of its own for the field's response): 9 s on 16 vCPUs (AMD EPYC).", "phonopy, phonon spectrum and thermal properties from given force constants (12 atoms): 4 s on 4 vCPUs (AMD EPYC).", "phonopy, phonon density of states from given force constants (12 atoms): 4 s on 4 vCPUs (Intel Xeon).", "Together these used 2.3 vCPU-hours."]}}